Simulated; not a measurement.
{"formula": "Sr3CoRuO6", "space_group": "C2/c", "property": "surface energy and band edges", "of": {"face": "(0 0 1)", "terminations": ["Sr, with O at 0.12 Å beneath it as cut", "O, with SrCo at 0.24 Å beneath it as cut"], "pattern": "1 of 2 that end so"}, "method": {"name": "r²SCAN+U (U = 2.3 eV on Co) on a slab", "program": "dft", "known_error": "Magnets with a gap are untested, and on ten faces of other crystals ionisation energies were on average 0.8 eV too low in r²SCAN and 0.4 eV off in HSE06, and up to 1.7 and 1.1 too low. No slab in those tests had a U."}, "notes": ["The slab was started in the crystal's magnetic order, and no other was tried at the face.", "The band edges are the crystal's own, and leave out the face's states in the gap, which either side may hold.", "The moments are sizes, for each element's outermost atoms, however deep those lie. Each is within a sphere whose radius is about 0.4 of its atom's shortest bond, so a change in that bond at the face changes the value by that alone.", "The cut breaks 22.8 Sr–O (2.46 to 2.76 Å), 4.6 Co–O (2.09 to 2.39 Å) and 2.3 Ru–O (2.05 Å) bonds per nm², for the two new faces together.", "The slab's two sides differ, so its energy and stress are their means, and any pair of numbers is in the order of the terminations.", "The slab is bare and stoichiometric. A learned potential (PET-OMat) chose its cut and starting positions, from which r²SCAN+U relaxed it, with its middle held. A reconstruction may have been missed.", "The remaining notes are on the crystal's structure and ground state.", "r²SCAN+U can choose the wrong magnetic order, or give one to a crystal that really has none.", "With a U, an order of the d orbitals can distort a crystal far more than it really does."], "caution": "Some of these results are doubtful; see the notes after them.", "structure": {"cell": {"a": 9.116, "b": 9.638, "c": 6.794, "beta": 92.68}, "sites": [["Sr", "4e", 0, 0.1148, 0.25], ["Sr", "8f", 0.1832, 0.4323, 0.3897], ["Co", "4e", 0, 0.7637, 0.25], ["Ru", "4c", 0.25, 0.25, 0], ["O", "8f", 0.0695, 0.3484, 0.0544], ["O", "8f", 0.1224, 0.0868, 0.9082], ["O", "8f", 0.2145, 0.3141, 0.7142]], "relaxed_in": "r²SCAN+U (U = 2.3 eV on Co)", "starting_structure": "a calculated one from the Materials Project", "slab": {"atoms": 132, "thickness_A": 20.4, "surface_cell": {"a": 6.63, "b": 13.27, "gamma": 86.8}}}, "values": {"mean_surface_energy_J_per_m2": 1.2, "ionisation_energy_eV": [2.78, 3.26], "electron_affinity_eV": [2.09, 2.56], "filled_surface_states_above_valence_top_eV": 0.2, "mean_tensile_surface_stress_averaged_over_directions_N_per_m": -0.3, "outer_atoms_move_out_from_slab_middle_A": [{"Sr": -0.22}, {"O": -0.16}], "moment_within_spheres_of_topmost_atoms_μB": [{"Ru": 0.92, "Co": 2.6}, {"Ru": 1.04, "Co": 2.41}], "their_moment_within_spheres_in_the_crystal_μB": [{"Ru": 1.1, "Co": 2.6}, {"Ru": 1.1, "Co": 2.6}]}, "ground_state": {"method": "r²SCAN+U", "program": "dft", "energy_above_hull_meV_per_atom": 0, "magnetic_order": "antiferromagnetic"}, "notes_on_the_results": {"notes": ["A calculation of the band edges in HSE06 failed.", "In the slab's middle, the orbitals that have a U started from the crystal's own filling. Near its faces they went on from a thinner slab's, which had started from that too. The free atoms were slightly shaken. Some or all of the outer Co ions ended in another filling than the crystal's. The outer ions' other fillings weren't searched, and one may lie lower.", "Another cut of this face gives 1.2 J/m², as the mean of its two sides.", "The remaining notes are on the crystal's structure and ground state.", "The crystal's relaxation began in space group R-3c with 22 atoms in the primitive cell, and didn't keep that symmetry.", "The crystal has moments on Ru, which has no U, and in our tests on such compounds the gap in r²SCAN+U was typically a third of HSE06's.", "The ground state leaves out spin–orbit coupling, which is strong on Ru, and can change or remove the moments, and with them the order and any gap."]}, "run_times": {"this_property": ["The learned potential PET-OMat, first guess at the structure, which DFT may not use (44 atoms): 10 s on 4 vCPUs (AMD EPYC).", "The learned potential PET-OMat, screening and relaxations of candidate slabs, 4 runs: from 1.7 min (at most 96 atoms, 1 face) to 9.5 min (at most 200 atoms, 9 faces) on 16 vCPUs, summing to 17 min.", "r²SCAN+U single point, 6 runs (spin-polarised, cell with vacuum): from 6.4 min (132 atoms, 15 k-points) to 2.0 h (220 atoms, 9 k-points) on 32 vCPUs (AMD EPYC), summing to 2.8 h.", "r²SCAN+U single point, 17 runs (spin-polarised): from 41 s (44 atoms, 54 k-points) to 39 min (132 atoms, 9 k-points, cell with vacuum) on 16 vCPUs, summing to 1.9 h.", "r²SCAN+U relaxation in a fixed cell, 9 runs (spin-polarised): from 6.0 min (44 atoms, 75 k-points, 6 steps) to 18 min (132 atoms, 8 k-points, cell with vacuum, 6 steps) on 16 vCPUs (AMD EPYC), summing to 98 min.", "r²SCAN+U relaxation in a fixed cell, 4 runs (spin-polarised, cell with vacuum): from 9.1 min (132 atoms, 9 k-points, 6 steps) to 32 min (220 atoms, 4 k-points, 10 steps) on 32 vCPUs (AMD EPYC), summing to 65 min.", "r²SCAN+U single point with band energies, 3 runs (spin-polarised, cell with vacuum): from 11 min (132 atoms, 15 k-points, bands at 17 k-points) to 24 min (220 atoms, 9 k-points, bands at 14 k-points) on 32 vCPUs (AMD EPYC), summing to 46 min.", "r²SCAN+U single point with band energies, 4 runs (spin-polarised): from 27 s (44 atoms, 18 k-points, bands at 1 k-point) to 14 min (132 atoms, 9 k-points, bands at 14 k-points, cell with vacuum) on 16 vCPUs (AMD EPYC), summing to 27 min.", "HSE06 single point with band energies (44 atoms, 18 k-points, bands at 4 k-points, spin-polarised): 2.4 min on 32 vCPUs (AMD EPYC).", "HSE06 single point, with its SCF unconverged, 4 runs (spin-polarised, cell with vacuum): from 26 min (88 atoms, 4 k-points) to 48 min (132 atoms, 4 k-points) on 32 vCPUs (AMD EPYC), summing to 2.5 h.", "HSE06 single point, out of memory (132 atoms, 4 k-points, spin-polarised, cell with vacuum): 96 s on 16 vCPUs (AMD EPYC).", "HSE06 single point, unfinished, 4 runs (88 atoms, spin-polarised, cell with vacuum): from 5.0 h to 6.3 h (both of those: 4 k-points) on 32 vCPUs (AMD EPYC), summing to 24 h.", "Together these used 1056 vCPU-hours.", "These runs were for 5 cuts of its faces together."]}}